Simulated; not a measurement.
{"formula": "KHgPS4", "space_group": "P2_1/m", "property": "effective masses", "method": {"name": "r²SCAN+rVV10 without spin–orbit coupling or phonons, as the bare bands' conductivity masses, averaged over each edge's carriers at 300 K", "program": "The DFT code and BoltzTraP2 26.3.1", "known_error": "In our tests against HSE06 with spin–orbit coupling, r²SCAN's mean masses were 8% off for the electrons of 12 semiconductors and 13% off for the holes of nine, which were mostly too light."}, "notes": ["A carrier's mass is the harmonic mean over directions.", "The distance to the next band is the least at one k-point, among the states within 0.1 eV of the edge.", "Coordinates of k are in the reciprocal axes of the conventional cell.", "The remaining notes are on the crystal's structure and ground state.", "The gap in r²SCAN+rVV10 is typically 20 to 30% too narrow, by our tests."], "caution": "The crystal's structure or ground state is in some doubt; see the notes after the results.", "values": {"electron_mass_mₑ": 1.1, "electron_masses_by_direction_mₑ": {"along b": 0.48, "along a": 1.8, "normal to the ab plane": 10}, "electron_density_of_states_mass_mₑ": 1.9, "effective_density_of_conduction_states_at_300_K_per_cm3": 6.4e+19, "conduction_bottom_at": "zone-boundary point k = (0, 0, 0.5)", "distance_to_the_next_conduction_band_eV": 0.54, "hole_mass_mₑ": 1.5, "hole_masses_by_direction_mₑ": {"along b": 0.58, "at 5° from a": 5.3, "at 5° from the normal to the ab plane": 11}, "hole_density_of_states_mass_mₑ": 2.9, "effective_density_of_valence_states_at_300_K_per_cm3": 1.3e+20, "valence_top_at": "zone-boundary point k = (0.5, 0, −0.5)", "distance_to_the_next_valence_band_eV": 0.02}, "structure": {"cell": {"a": 6.139, "b": 6.85, "c": 8.472, "beta": 105.62}, "sites": [["K", "2e", 0.2536, 0.25, 0.0703], ["Hg", "2e", 0.2258, 0.25, 0.5474], ["P", "2e", 0.8049, 0.25, 0.6987], ["S", "2e", 0.5796, 0.25, 0.4662], ["S", "2e", 0.6547, 0.25, 0.8799], ["S", "4f", -0.0222, 0.5152, 0.283]], "relaxed_in": "r²SCAN+rVV10", "starting_structure": "a calculated one from the Alexandria database"}, "ground_state": {"method": "r²SCAN+rVV10", "program": "dft", "energy_above_hull_meV_per_atom": 40, "magnetic_order": "none"}, "notes_on_the_results": {"notes": ["The remaining notes are on the crystal's structure and ground state.", "The crystal's strongest bonds, judged by their lengths, formed layers before its relaxation, and now form a three-dimensional network."]}, "run_times": {"this_property": ["r²SCAN+rVV10 single point with band energies, 5 runs (14 atoms, 30 k-points): from 8 s (bands at 50 k-points) to 21 s (bands at 320 k-points) on 16 vCPUs, summing to 73 s.", "BoltzTraP2, band interpolation and Boltzmann transport (14 atoms, 6 bands, 523 irreducible k-points): 4 s on 4 vCPUs (Intel Xeon).", "Together these used 20 vCPU-minutes."]}}